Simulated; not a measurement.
{"formula": "Bi2FeTiO6", "space_group": "P1", "property": "orbital make-up of the electronic states", "method": {"name": "r²SCAN+U (U = 2.5 eV on Fe and 1.4 eV on Ti), with Löwdin's projections of the states", "program": "our DFT code", "known_error": "In our tests on eleven compounds of Cr to Ni, VASP's U, which acts on other orbitals than our DFT code's, gave the d states 1 to 9 points more of the valence edge, in one made the lowest empty state another band's, and moved the d states' centre up by up to 0.4 eV and the anion's p down by up to 0.6 in the five where those were compared, while another choice of orbitals often changes a share by 10 to 60% of itself."}, "notes": ["Our DFT code projects the states on free atoms' orbitals, made orthogonal by Löwdin's method, and our own script averages over energy, so counts and shares are approximate.", "A shell's centre is the mean energy of the middle 80% of its filled states, over all its element's atoms, and its marks are the means around their 10% and 90% points. Its count includes its share of the bonds, so a formally empty shell has one too.", "What a shell has below the lowest energy that is counted, as in the 2s bands of N, O and F, is left out, so its count can be short.", "Energies are from the valence-band top, and states are counted down to −12 eV, or −17 for Bi 6s. A shell may have gaps between its marks, so its centre is a mean and needn't be a level. Weight in a distant band can pull a mark far out, and the centre too.", "The U lowers the filled states of the shell that it acts on and raises the empty ones, so these figures depend on its size.", "The shares of the highest filled and the lowest empty state are means over any states that are degenerate with them. Those within 0.3 eV can differ, since a flatter band nearby can outweigh that state.", "The rest of the states lies in shells that aren't named, such as most elements' outer s, or in no orbital, as between the atoms. Most metals' empty p shells aren't projected on, so their neighbours' counts and shares take in part of that weight.", "These states are calculated without spin–orbit coupling, which would split Bi 6p.", "The remaining notes are on the crystal's structure and ground state.", "In our tests on oxides, the gap in r²SCAN with a U missed measured ones by 0.5 eV on average, and was about as often too wide as too narrow.", "With spin–orbit coupling a gap in r²SCAN+U is usually too narrow, so it needn't be nearer the real one than the gap without.", "r²SCAN+U can choose the wrong magnetic order, or give one to a crystal that really has none.", "With a U, an order of the d orbitals can distort a crystal far more than it really does."], "caution": "The crystal's structure or ground state is in some doubt; see the notes after the results.", "structure": {"cell": {"a": 5.575, "b": 5.648, "c": 5.658, "alpha": 92.71, "beta": 118.37, "gamma": 118.22}, "sites": [["Bi", "1a", 0, 0, 0], ["Bi", "1a", 0.0176, 0.5134, 0.508], ["Fe", "1a", 0.4565, 0.2314, 0.674], ["Ti", "1a", 0.4457, 0.7281, 0.164], ["O", "1a", 0.3072, 0.3964, 0.8501], ["O", "1a", 0.3477, 0.4745, 0.3561], ["O", "1a", 0.47, 0.0343, 0.3543], ["O", "1a", 0.4699, 0.9193, 0.8536], ["O", "1a", 0.901, 0.8903, 0.3372], ["O", "1a", 0.9512, 0.5729, 0.8694]], "relaxed_in": "r²SCAN+U (U = 2.5 eV on Fe and 1.4 eV on Ti)", "starting_structure": "a calculated one from the Materials Project"}, "values": {"filled_shells": {"Bi 6s": {"electrons_per_atom": 1.8, "centre_eV": -9.58, "lower_mark_eV": -11.1, "upper_mark_eV": -2.3}, "Bi 6p": {"electrons_per_atom": 1.3, "centre_eV": -5.05, "lower_mark_eV": -6.4, "upper_mark_eV": -2.7}, "Fe 3d": {"electrons_per_atom": 6.2, "centre_eV": -3.44, "lower_mark_eV": -6.1, "upper_mark_eV": -0.4}, "Ti 3d": {"electrons_per_atom": 1.9, "centre_eV": -4.58, "lower_mark_eV": -6.4, "upper_mark_eV": -2.2}, "O 2p": {"electrons_per_atom": 5.0, "centre_eV": -3.98, "lower_mark_eV": -6.2, "upper_mark_eV": -2.0}}, "shares_within_0.3_eV_of_the_valence_band_top_percent": {"Fe 3d": 85, "O 2p": 11, "Ti 3d": 2, "Bi 6p": 1, "the rest": 1}, "shares_within_0.3_eV_of_the_conduction_band_bottom_percent": {"Ti 3d": 63, "Bi 6p": 20, "O 2p": 10, "Fe 3d": 3, "the rest": 5}, "shares_of_the_highest_filled_state_percent": {"Fe 3d": 85, "O 2p": 13, "Bi 6p": 1, "Ti 3d": 1, "the rest": 1}, "shares_of_the_lowest_empty_state_percent": {"Bi 6p": 52, "Ti 3d": 15, "O 2p": 13, "Fe 3d": 3, "the rest": 18}}, "ground_state": {"method": "r²SCAN+U", "program": "our DFT code", "energy_above_hull_meV_per_atom": 39, "magnetic_order": "antiferromagnetic"}, "notes_on_the_results": {"notes": ["The remaining notes are on the crystal's structure and ground state.", "The crystal's relaxation began in space group R3 with 10 atoms in the primitive cell, and didn't keep that symmetry.", "The electrons with a U may settle in several states, and this is the lowest that a search found in this cell."]}, "run_times": {"this_property": ["Our DFT code, r²SCAN+U single point with density of states (20 atoms, 100 k-points, 700-point k-mesh for the density of states, spin-polarised): 4.0 min on 16 vCPUs (AMD EPYC)."]}}